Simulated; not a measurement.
{"formula": "Pa2O5H2", "space_group": "Cmmm", "property": "refractive index and optical absorption", "method": {"name": "r²SCAN by independent particles, moved to HSE06's gap, without excitons, local fields, phonons or spin–orbit coupling", "program": "dft", "known_error": "In our tests on 54 crystals with direct gaps over 1.2 eV, it missed the refractive index measured below the gap by 3% on average, while Abbe numbers were about a quarter too high, and absorption near the edge was often only half the measured."}, "notes": ["If p, d or f levels of Pa form a band edge, spin–orbit coupling mixes them, which can brighten a weak or forbidden transition, though not one that parity forbids, and can shrink the spread between polarisations. r²SCAN misplaces the f levels of Pa, so the transitions from or to them are unreliable.", "The onsets share the error of HSE06's gap. In our three tests on gaps that end in an empty f level, HSE06 without spin–orbit coupling lay 0 to 1.1 eV above the measured optical gap.", "The remaining notes are on the crystal's structure and ground state.", "Few compounds of Pa have been made, so a missing competing phase is likelier than usual.", "Where empty 5f levels set the gap, that in r²SCAN can be far narrower than a hybrid functional's, and we haven't tested it against measurement.", "With spin–orbit coupling a gap in r²SCAN is usually too narrow, so it needn't be nearer the real one than the gap without."], "caution": "Some of these results are doubtful; see the notes after them.", "structure": {"cell": {"a": 4.333, "b": 14.346, "c": 4.207}, "sites": [["Pa", "4i", 0, 0.1472, 0], ["O", "2a", 0, 0, 0], ["O", "4i", 0, 0.308, 0], ["O", "4j", 0, 0.1481, 0.5], ["H", "4j", 0, 0.4741, 0.5]], "relaxed_in": "r²SCAN", "starting_structure": "a calculated one from the Alexandria database"}, "values": {"refractive_index_at_long_wavelengths": 1.97, "electronic_permittivity": 3.88, "refractive_index_at_589_nm": 2.02, "refractive_index_at_589_nm_by_polarisation": {"along a": 1.91, "along b": 2.05, "along c": 2.09}, "birefringence_at_long_wavelengths": 0.169, "birefringence_at_589_nm": 0.181, "abbe_number": 30, "onset_of_direct_absorption_at_1_per_μm_eV": 4.8, "onset_above_band_gap_eV": 0.47, "onset_of_direct_absorption_at_10_per_μm_eV": 5.11, "direct_absorption_at_589_nm_per_μm": 0, "efficiency_of_an_ideal_solar_cell_0.5_μm_thick_by_direct_absorption_percent": 0.0}, "ground_state": {"method": "r²SCAN", "program": "dft", "energy_above_hull_meV_per_atom": 75, "magnetic_order": "none"}, "notes_on_the_results": {"notes": ["Every transition is moved up by 1.36 eV, which makes the least direct gap 4.34 eV, as in HSE06. That is also its band gap, to within 0.02 eV.", "The transition across r²SCAN's least direct gap, at Γ, is forbidden or nearly so: its Kane energy 2|p|²/m is under 0.01 eV. No transition at that point up to 3.0 eV higher has a mean Kane energy of 1 eV.", "Direct absorption that is under 1 per μm, but can still matter in a thick piece, begins at the least direct gap of 4.34 eV.", "Some polarisation reaches 1 per μm at 4.78 eV, and at 5.23 eV all of them do, a spread of 0.46 eV. By axis, it is first reached at 4.97 eV along a, 4.78 eV along b and 5.23 eV along c.", "Up to 11 eV, the mean ε₂, smoothed by 0.1 eV, has peaks of 4.4 at 7.1 eV, 4.4 at 7.7 eV, 5.4 at 8.3 eV and 4.4 at 10.0 eV.", "Spin–orbit coupling, which is left out, narrows the least direct gap by 0.42 eV, and may move the onsets by as much."]}, "run_times": {"this_property": ["HSE06 single point with band energies (9 atoms, 100 k-points, bands at 3 k-points): 43 s on 16 vCPUs (Intel Xeon).", "r²SCAN single point with independent-particle optics (9 atoms, 128 k-points, 32-point k-mesh for the optics, 82 bands, k·p interpolation between the k-points): 54 s on 4 vCPUs (Intel Xeon).", "r²SCAN single point with independent-particle optics (9 atoms, 128 k-points, 1 k-point for the optics, 39 empty bands): 17 s on 4 vCPUs (Intel Xeon).", "Together these used 16 vCPU-minutes."]}}